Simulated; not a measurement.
{"formula": "TaFeIrPt", "space_group": "Pmmm", "property": "plasma frequency and Fermi velocity", "method": {"name": "r²SCAN", "program": "The DFT code and BoltzTraP2 26.3.1", "known_error": "In our tests on 28 metals, its plasma frequencies missed the measured ones by 13% in the median and were mostly too high, most of all in the magnets Fe and FeSn, at 1.7 and 2.6 times the measured."}, "notes": ["BoltzTraP2 interpolated the bands from 559 irreducible k-points. The sums over the Fermi surface are at 300 K, without spin–orbit coupling. The plasma frequency is Drude's, unscreened. All electrons are taken to have one mean free path λ, which isn't calculated. Correlations that make electrons heavier are left out.", "These are the figures of the magnetic order that is given, and can change much with that order.", "The remaining notes are on the crystal's structure and ground state.", "r²SCAN puts the magnetic metals Cr, Fe and Co too low in energy beside many of their compounds, so one that has been made can seem unstable, most of all where that element is among its competing phases.", "r²SCAN can give a metal moments that are too large, or that the real one lacks, and can choose the wrong order."], "values": {"plasma_frequency_eV": 4.29, "rms_fermi_velocity_1e5_m_per_s": 5.59, "resistivity_times_mean_free_path_1e-16_ohm_m2": 16.2, "lowest_plasma_frequency_eV": 4.15, "highest_plasma_frequency_eV": 4.47, "resistivity_times_mean_free_path_along_best_axis_1e-16_ohm_m2": 14.6, "resistivity_times_mean_free_path_along_worst_axis_1e-16_ohm_m2": 18.1, "spin_polarisation_of_current_percent": -44}, "structure": {"cell": {"a": 3.847, "b": 3.838, "c": 3.945}, "sites": [["Ta", "1a", 0, 0, 0], ["Fe", "1d", 0.5, 0, 0.5], ["Ir", "1f", 0.5, 0.5, 0], ["Pt", "1g", 0, 0.5, 0.5]], "relaxed_in": "r²SCAN", "starting_structure": "a calculated one from the Alexandria database"}, "ground_state": {"method": "r²SCAN", "program": "dft", "energy_above_hull_meV_per_atom": 42, "magnetic_order": "ferromagnetic"}, "notes_on_the_results": {"notes": ["The plasma frequency is 4.47 eV along a, 4.26 along c and 4.15 along b, with a root mean square of 4.29.", "The resistivity times λ is 14.6 × 10⁻¹⁶ Ω m² along a, 16.4 along c and 18.1 along b, with a harmonic mean of 16.2.", "The mean plasma frequency is 2.28 eV for the majority spin and 3.64 eV for the minority spin, which add in squares. In these sums the two spins have 0.09 and 0.24 states per eV and atom, with root-mean-square velocities of 5.73 and 5.54 × 10⁵ m/s. With one relaxation time, the current's spin polarisation is 44%, in favour of the minority spin."]}, "run_times": {"this_property": ["r²SCAN single point with band energies, 3 runs (4 atoms, 3,456 k-points, spin-polarised): from 13 s (bands at 219 k-points) to 18 s (bands at 320 k-points) on 16 vCPUs (AMD EPYC), summing to 46 s.", "BoltzTraP2, band interpolation and Boltzmann transport, 2 runs (4 atoms, 11 bands): 17 s (219 irreducible k-points) and 19 s (559 irreducible k-points) on 4 vCPUs (AMD EPYC).", "Together these used 15 vCPU-minutes."]}}